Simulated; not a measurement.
{"formula": "Sc3InN", "space_group": "Pm-3m", "property": "core-level shift in X-ray photoemission", "of": {"line": "In 3d", "reference": "indium, in space group 139"}, "method": {"name": "r²SCAN without spin–orbit coupling, with a core electron lifted to the Fermi level on one atom in a supercell of 40 atoms, and the valence electrons relaxed (ΔSCF). Our own script subtracts the reference crystal's result", "program": "VASP 6.6.1", "known_error": "In our tests on 43 lines of metals it missed the measured shifts by 0.3 eV on average, and Pd's and Pt's in intermetallics were about 0.6 too high."}, "notes": ["A positive shift is a higher binding energy than the reference's. The initial-state part is from the level's depth in the ground state, and the screening part is positive where the hole is screened less well than in the reference. Satellites, vibrations and surfaces are left out.", "The level's depth is from the crystal's own cell, and the screening part from two runs of the supercell with the same settings, with the hole and without. There the hole's atom is a species of its own, and the others may have softer PAW files.", "The reference was calculated at its measured structure."], "structure": {"cell": {"a": 4.455}, "sites": [["Sc", "3c", 0, 0.5, 0.5], ["In", "1a", 0, 0, 0], ["N", "1b", 0.5, 0.5, 0.5]], "relaxed_in": "r²SCAN", "starting_structure": "a measured one from the Crystallography Open Database"}, "values": {"binding_energy_from_the_fermi_level_eV": 443.51, "binding_energy_shift_eV": -0.39, "initial_state_part_eV": -0.38, "screening_part_eV": -0.01, "counted_from": "the Fermi level", "reference_counted_from": "the Fermi level"}, "ground_state": {"method": "r²SCAN", "program": "our DFT code", "energy_above_hull_meV_per_atom": 0, "magnetic_order": "none"}, "run_times": {"this_property": ["VASP, r²SCAN ground state with its core levels, 2 runs: 36 s (5 atoms, 11×11×11 k-mesh) and 42 s (1 atom, 20×20×20 k-mesh) on 16 vCPUs (AMD EPYC).", "VASP, r²SCAN ΔSCF core-level binding energy from a ground state and a core-hole run, 2 runs: 3.0 min (40 atoms, 32 k-points) and 4.8 min (27 atoms, 75 k-points) on 16 vCPUs.", "Together these used 2.4 vCPU-hours.", "Its runs, timed or not, include those on its reference."]}}